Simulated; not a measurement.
{"formula": "Sc5Ga5Al2", "space_group": "C2/m", "property": "Bader charges", "method": {"name": "r²SCAN, with Bader's analysis of the density", "program": "our DFT code", "known_error": "In our tests on over 100 crystals, our DFT code's and VASP's mean charges of an element differed by 0.01 e in the median, and by about 0.3 e at most, in perchlorates, where our DFT code's match a calculation with all the electrons."}, "notes": ["Sites are numbered by element in the order of the structure's list, and are given only where an element's atoms differ by 0.05 e or more.", "A Bader charge is not an oxidation state: in a salt it's usually smaller, and in an alloy it also counts how the atoms share the space.", "Our own script averages the atoms' charges, and gives any maximum of the density on a bond between two like atoms of a non-metal or metalloid to those atoms.", "Electrons between the atoms, as in an electride, count as an atom's unless the density has a maximum there."], "values": {"mean_charges_e": {"Sc": 1.39, "Ga": -1.59, "Al": 0.51}, "charges_of_unlike_sites_e": {"Ga1": -0.93, "Ga2": -1.75, "Ga3": -1.77}, "mean_basin_volumes_Å3": {"Sc": 12.5, "Ga": 26.3, "Al": 14.5}}, "structure": {"cell": {"a": 14.359, "b": 4.302, "c": 9.149, "beta": 127.96}, "sites": [["Sc", "2a", 0, 0, 0], ["Sc", "4i", 0.1029, 0, 0.4194], ["Sc", "4i", 0.1767, 0, 0.8285], ["Ga", "2d", 0, 0.5, 0.5], ["Ga", "4i", 0.2638, 0, 0.319], ["Ga", "4i", 0.4387, 0, 0.1434], ["Al", "4i", 0.3484, 0, 0.7443]], "relaxed_in": "r²SCAN", "starting_structure": "a calculated one from the Alexandria database"}, "ground_state": {"method": "r²SCAN", "program": "our DFT code", "energy_above_hull_meV_per_atom": 73, "magnetic_order": "none"}, "run_times": {"this_property": ["Our DFT code, r²SCAN single point with Bader charges (12 atoms, 432 k-points): 19 s on 16 vCPUs (AMD EPYC)."]}}